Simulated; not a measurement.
{"material": "amorphous Sm₀.₇Si₀.₃O₁.₆₅ on GaN", "family": "amorphous insulators on GaN and silicon carbide", "design": {"channel": "GaN", "host": "Sm", "guest": "Si", "share": 0.3, "nitrogen": 0}, "what": "one cell of amorphous Sm₀.₇Si₀.₃O₁.₆₅", "formula": "Sm26O61Si11", "method": "Quenched from the melt with the learned potential PET-MAD, which also gave the vibrations, and relaxed with its cell in r²SCAN (our DFT code). The gap with vibrations is from one snapshot, so its difference from the gap at rest is noisy. A gap is at Γ. It passes over one filled level for every 20 anions, and up to as many empty ones that are spread over fewer than ten atoms. The optical permittivity is from r²SCAN in VASP.", "check_against_measurements": {"summary": "Barriers for holes were compared with 18 photoemission values from three groups, mostly of simple oxides on GaN. A change of insulator within one group's values was 0.63 eV off, against 1.03 eV for predicting no change, but among the metal oxides alone it was hardly better than predicting no change. Barriers for electrons failed the same check (1.6 eV off, no better than no change), and oxynitrides, the interface's own dipole and the other properties are unchecked.", "properties": {"barrier for holes": {"bar": "missed, with an error in a change of 0.63 eV, where 0.5 was allowed and predicting no change gives 1.03", "least_change_taken_as_resolved": "0.65 eV"}}, "failed": {"barrier for electrons": "an error in a change of 1.63 eV, against a bar of 0.50 and 1.60 for predicting no change"}}, "known_limit": "Against 12 measured cases on GaN and SiC, ten of this method's conduction edges were within about 0.8 eV, as often high as low. MgO's was about 3 eV too low, and that of an oxide of Al and Ti 1.5 eV too high. So a change in the barrier for electrons between insulators was no better than predicting none. Where our DFT code holds a lanthanide's 4f shell in the core, it uses pslibrary's PAW files with an added f projector. That projector was set by agreement with VASP, so a repeat in VASP isn't wholly independent.", "caveats": ["The learned potential treated Sm as Y. DFT has Sm with its 4f shell in the core, so the edges leave out any 4f levels.", "By our own rule, a cell is partly crystallised if its cations' strongest Bragg peak is over half a perfect crystal's. Glassy ones have 0.15 to 0.4 of it, and some lie between.", "The hybrid's gaps of these glasses can miss those of real films by about 2 eV either way. Silica's is 9.9 eV against a measured 8.9 (Afanas'ev and Stesmans, 2000), and MgO's barriers on GaN are 2.3 eV for holes and 0.1 for electrons, against a measured 1.2 and 2.8 (Supardan and colleagues, 2019)."], "quench_ps": 13.8, "partly_crystallised": false, "density_g_cm3": 5.91, "optical_permittivity_zz": 3.472, "gap_ev": {"r2scan": 4.09, "hse06": 5.106, "dielectric_dependent_pbe0": 6.186, "dielectric_dependent_pbe0_with_vibrations": 6.065}, "cations": {"Si": {"anions_around": 4.0, "median_bond_angstrom": 1.628}, "Sm": {"anions_around": 6.808, "median_bond_angstrom": 2.397}}, "largest_force_left_ev_angstrom": 0.041, "structure_from_learned_potential": {"lattice_angstrom": [[11.127, 0.0, 0.0], [0.0, 11.127, 0.0], [0.0, 0.0, 11.127]], "sites_fractional": [["O", 0.8881, 0.0471, 0.0703], ["Si", 0.0843, 0.0378, 0.2956], ["Sm", 0.9039, 0.2478, 0.9939], ["Sm", 0.2339, 0.4073, 0.085], ["O", 0.514, 0.9266, 0.7663], ["O", 0.0697, 0.1328, 0.9195], ["Sm", 0.3432, 0.8954, 0.4047], ["Si", 0.9331, 0.6876, 0.0878], ["Si", 0.0346, 0.8704, 0.4914], ["Sm", 0.5505, 0.0227, 0.579], ["O", 0.6889, 0.2192, 0.9607], ["O", 0.5441, 0.1678, 0.733], ["Sm", 0.4586, 0.5534, 0.9342], ["Sm", 0.7131, 0.3867, 0.4274], ["O", 0.7565, 0.9821, 0.5379], ["O", 0.6709, 0.566, 0.9834], ["O", 0.2344, 0.8528, 0.9465], ["O", 0.2907, 0.2749, 0.5361], ["Sm", 0.7266, 0.7968, 0.4388], ["O", 0.2197, 0.3044, 0.8027], ["Sm", 0.6343, 0.0436, 0.898], ["Si", 0.9565, 0.3208, 0.6062], ["O", 0.0063, 0.4438, 0.5544], ["O", 0.6719, 0.7845, 0.6472], ["O", 0.6951, 0.1971, 0.3711], ["Sm", 0.0525, 0.9445, 0.9893], ["O", 0.5304, 0.4322, 0.7868], ["O", 0.0688, 0.7339, 0.0774], ["O", 0.2053, 0.0523, 0.3786], ["Sm", 0.1143, 0.68, 0.8757], ["O", 0.4731, 0.6846, 0.0918], ["O", 0.6585, 0.5984, 0.4633], ["Sm", 0.6497, 0.752, 0.0666], ["O", 0.8121, 0.2992, 0.5939], ["O", 0.6655, 0.96, 0.0884], ["O", 0.6874, 0.8345, 0.8783], ["Sm", 0.8603, 0.9128, 0.7079], ["O", 0.3974, 0.9408, 0.2142], ["O", 0.3872, 0.4996, 0.3943], ["O", 0.0512, 0.4022, 0.1885], ["Sm", 0.8542, 0.1098, 0.4277], ["Sm", 0.0881, 0.6261, 0.5784], ["O", 0.1585, 0.8014, 0.4705], ["O", 0.1361, 0.9918, 0.1684], ["O", 0.9865, 0.8429, 0.8405], ["Si", 0.2786, 0.5797, 0.3416], ["O", 0.8548, 0.8154, 0.1037], ["O", 0.1615, 0.5465, 0.4181], ["Si", 0.205, 0.1712, 0.8803], ["O", 0.9967, 0.939, 0.3648], ["O", 0.7829, 0.0761, 0.7852], ["Sm", 0.4149, 0.3064, 0.6881], ["O", 0.6702, 0.7391, 0.2555], ["O", 0.4348, 0.4055, 0.0492], ["O", 0.342, 0.9663, 0.5889], ["O", 0.8986, 0.624, 0.9563], ["O", 0.2672, 0.5899, 0.9666], ["O", 0.2835, 0.1917, 0.9993], ["Sm", 0.0992, 0.3453, 0.3764], ["O", 0.4618, 0.1072, 0.426], ["O", 0.4996, 0.6953, 0.7812], ["O", 0.7817, 0.9715, 0.284], ["O", 0.0205, 0.2159, 0.5253], ["O", 0.9936, 0.3014, 0.7468], ["Sm", 0.313, 0.1138, 0.1759], ["Sm", 0.2888, 0.7464, 0.1147], ["Sm", 0.4327, 0.301, 0.3793], ["Sm", 0.1966, 0.1075, 0.5778], ["O", 0.8207, 0.399, 0.8872], ["Si", 0.5963, 0.8042, 0.7691], ["Sm", 0.3116, 0.8776, 0.7628], ["O", 0.3441, 0.7123, 0.3304], ["Si", 0.8038, 0.9549, 0.1418], ["O", 0.8978, 0.5904, 0.1888], ["Si", 0.7867, 0.5399, 0.8949], ["O", 0.7599, 0.5742, 0.7567], ["Si", 0.9134, 0.4428, 0.2105], ["O", 0.2483, 0.5636, 0.201], ["O", 0.8197, 0.3642, 0.1313], ["Sm", 0.5341, 0.6095, 0.3022], ["O", 0.0086, 0.1604, 0.2927], ["O", 0.2532, 0.0792, 0.7782], ["O", 0.2, 0.7305, 0.7085], ["O", 0.2651, 0.292, 0.2612], ["O", 0.0299, 0.9751, 0.594], ["O", 0.5535, 0.3743, 0.5569], ["Sm", 0.6997, 0.2882, 0.7641], ["O", 0.9325, 0.7709, 0.532], ["O", 0.1012, 0.5176, 0.7586], ["O", 0.4982, 0.1863, 0.1891], ["Sm", 0.6039, 0.3299, 0.1066], ["Sm", 0.579, 0.0331, 0.2815], ["Si", 0.0931, 0.3865, 0.8151], ["O", 0.5883, 0.4227, 0.2803], ["O", 0.5471, 0.8816, 0.432], ["O", 0.0676, 0.3817, 0.9567], ["O", 0.8939, 0.4124, 0.3509], ["Sm", 0.6015, 0.5676, 0.6483]]}, "structure_after_r2scan": {"lattice_angstrom": [[11.324, -0.05, -0.157], [-0.05, 11.07, -0.095], [-0.157, -0.095, 11.645]], "sites_fractional": [["O", 0.8814, 0.0469, 0.0762], ["Si", 0.0872, 0.0292, 0.2997], ["Sm", 0.9179, 0.2598, 0.0241], ["Sm", 0.2344, 0.4056, 0.0749], ["O", 0.5274, 0.9435, 0.7844], ["O", 0.058, 0.1319, 0.9216], ["Sm", 0.3439, 0.9032, 0.4137], ["Si", 0.9341, 0.6866, 0.095], ["Si", 0.0363, 0.877, 0.492], ["Sm", 0.5643, 0.0155, 0.5897], ["O", 0.7066, 0.225, 0.9697], ["O", 0.572, 0.1824, 0.7205], ["Sm", 0.448, 0.555, 0.9257], ["Sm", 0.7253, 0.4082, 0.4213], ["O", 0.7587, 0.9867, 0.5305], ["O", 0.654, 0.5328, 0.9869], ["O", 0.2343, 0.8562, 0.9551], ["O", 0.2905, 0.2759, 0.5122], ["Sm", 0.7417, 0.7977, 0.4307], ["O", 0.1913, 0.2741, 0.7761], ["Sm", 0.6552, 0.0419, 0.9202], ["Si", 0.9454, 0.3409, 0.5944], ["O", 0.9428, 0.481, 0.5689], ["O", 0.6708, 0.8031, 0.6631], ["O", 0.6955, 0.2088, 0.3566], ["Sm", 0.0451, 0.9368, 0.9906], ["O", 0.4622, 0.4714, 0.7514], ["O", 0.0652, 0.7266, 0.0659], ["O", 0.1999, 0.0543, 0.388], ["Sm", 0.1132, 0.6658, 0.8723], ["O", 0.4738, 0.6845, 0.1021], ["O", 0.6613, 0.6102, 0.4658], ["Sm", 0.6584, 0.7331, 0.0685], ["O", 0.8134, 0.2812, 0.5722], ["O", 0.6704, 0.9489, 0.099], ["O", 0.6939, 0.8295, 0.8902], ["Sm", 0.8666, 0.9083, 0.7018], ["O", 0.3945, 0.9352, 0.2204], ["O", 0.3784, 0.4963, 0.3817], ["O", 0.0387, 0.3773, 0.1655], ["Sm", 0.8564, 0.1237, 0.427], ["Sm", 0.0894, 0.6264, 0.5772], ["O", 0.1611, 0.8118, 0.4899], ["O", 0.1347, 0.9821, 0.1771], ["O", 0.9855, 0.8306, 0.8367], ["Si", 0.2678, 0.5762, 0.3399], ["O", 0.8668, 0.8179, 0.1175], ["O", 0.1583, 0.5395, 0.4192], ["Si", 0.1879, 0.1592, 0.8711], ["O", 0.0026, 0.9275, 0.363], ["O", 0.7952, 0.0701, 0.7926], ["Sm", 0.43, 0.3075, 0.6589], ["O", 0.6858, 0.7295, 0.2529], ["O", 0.4305, 0.3986, 0.0357], ["O", 0.3527, 0.9749, 0.601], ["O", 0.8625, 0.629, 0.9802], ["O", 0.2637, 0.5906, 0.9768], ["O", 0.2757, 0.1892, 0.9785], ["Sm", 0.1229, 0.3274, 0.3638], ["O", 0.4757, 0.1016, 0.434], ["O", 0.4987, 0.7143, 0.7895], ["O", 0.7887, 0.9734, 0.2862], ["O", 0.033, 0.2514, 0.5247], ["O", 0.9698, 0.3136, 0.733], ["Sm", 0.315, 0.1046, 0.151], ["Sm", 0.285, 0.7498, 0.122], ["Sm", 0.4447, 0.2976, 0.3656], ["Sm", 0.1947, 0.1151, 0.5883], ["O", 0.8372, 0.4003, 0.9019], ["Si", 0.6014, 0.8161, 0.7832], ["Sm", 0.3207, 0.8744, 0.773], ["O", 0.3255, 0.713, 0.3346], ["Si", 0.8073, 0.953, 0.1509], ["O", 0.9241, 0.593, 0.1987], ["Si", 0.7729, 0.5278, 0.9087], ["O", 0.7356, 0.5583, 0.7775], ["Si", 0.9221, 0.4442, 0.2157], ["O", 0.2302, 0.5576, 0.2059], ["O", 0.8112, 0.3844, 0.1454], ["Sm", 0.5247, 0.63, 0.3109], ["O", 0.0115, 0.1517, 0.2949], ["O", 0.2243, 0.0535, 0.7826], ["O", 0.2048, 0.7253, 0.7178], ["O", 0.271, 0.2791, 0.2425], ["O", 0.0216, 0.9914, 0.5813], ["O", 0.5619, 0.3872, 0.5442], ["Sm", 0.7488, 0.2655, 0.7642], ["O", 0.9372, 0.7773, 0.533], ["O", 0.1146, 0.5028, 0.742], ["O", 0.4991, 0.1821, 0.1867], ["Sm", 0.6063, 0.3397, 0.1068], ["Sm", 0.5829, 0.0296, 0.2862], ["Si", 0.0866, 0.3765, 0.7994], ["O", 0.5854, 0.436, 0.2803], ["O", 0.5484, 0.8613, 0.4285], ["O", 0.0766, 0.3868, 0.9361], ["O", 0.9187, 0.41, 0.3488], ["Sm", 0.5915, 0.5777, 0.6466]]}, "run_times": ["r²SCAN and HSE06 on the channel's crystal in our DFT code (4 atoms): 11 s on 16 vCPUs (Intel Xeon).", "melt, quench and vibrations of the glass with PET-MAD, 6 runs (98 atoms): 965 to 2,039 s each on 4 vCPUs (AMD EPYC, Intel Xeon).", "r²SCAN relaxation of the glass in our DFT code, 6 runs (98 atoms): 148 to 1,023 s each on 16 vCPUs (Intel Xeon).", "levels of the glass in our DFT code, once with HSE06 and twice with dielectric-dependent PBE0, 6 runs (98 atoms): 251 to 638 s each on 16 vCPUs (Intel Xeon).", "melt and quench of the insulator on the channel with PET-MAD, 10 runs (283 atoms): 1,147 to 3,467 s each on 16 vCPUs (AMD EPYC).", "r²SCAN relaxation of the stack in our DFT code, 10 runs (373 atoms): 385 to 1,475 s each on 16 vCPUs (AMD EPYC, Intel Xeon)."]}